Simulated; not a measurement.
{"formula": "URhIn", "space_group": "P-62m", "property": "a calculation that gave no result", "of": {"calculation": "the Boltzmann equation for a magnet"}, "method": {"name": "An attempt at harmonic phonons and their coupling to each spin's electrons by linear response in PBEsol, without spin–orbit coupling, and then at the Boltzmann equation", "program": "dft"}, "notes": ["The remaining notes are on the crystal's structure and ground state.", "A partly filled 5f shell has several states in r²SCAN, and a calculation can end in one that is up to 0.1 eV per atom above the lowest, with another gap and another ranking of the magnetic orders. In our tests, r²SCAN's volumes for metals with moments on uranium ran from 4% too small to 7% too large.", "DFT can miss strong correlation in the 5f bands of uranium, so the real states at the Fermi level may be quite different.", "r²SCAN can give a metal moments that are too large, or that the real one lacks, and can choose the wrong order."], "caution": "The crystal's structure or ground state is in some doubt; see the notes after the results.", "structure": {"cell": {"a": 7.492, "c": 3.949}, "sites": [["U", "3f", 0.4144, 0, 0], ["Rh", "1a", 0, 0, 0], ["Rh", "2d", "1/3", "2/3", 0.5], ["In", "3g", 0.749, 0, 0.5]], "relaxed_in": "r²SCAN", "starting_structure": "a calculated one from the Materials Project"}, "ground_state": {"method": "r²SCAN", "program": "dft", "energy_above_hull_meV_per_atom": 20, "magnetic_order": "antiferromagnetic"}, "notes_on_the_results": {"notes": ["No value is given. The calculation needed more memory than a run is given here. For the linear response, the crystal was first relaxed again in PBEsol, where its volume is 5.6% smaller and its cell's proportions change by 6%. The moments within its atoms' spheres are 23% below the ground state's. PBEsol treats the f electrons of U as ordinary band electrons, which is wrong where they are nearly localised.", "The remaining notes are on the crystal's structure and ground state.", "The ground state's moments on uranium are the spins alone, without the orbital moments that spin–orbit coupling brings. The real moments on uranium, and their order, may be quite different, and in many such metals they vanish.", "In its magnetic order, a distortion strains the crystal by up to 0.3% and shifts atoms by up to 0.04 Å, which is averaged out in the structure that is given."]}, "run_times": {"this_calculation": ["PBEsol single point (18 atoms, 3×3×3 k-mesh, spin-polarised): 33 s on 4 vCPUs (Intel Xeon).", "PBEsol single point (18 atoms, 245 k-points, spin-polarised): 25 s on 16 vCPUs (AMD EPYC).", "PBEsol relaxation (18 atoms, 5×5×5 k-mesh, spin-polarised, 11 steps): 4.4 min on 16 vCPUs (AMD EPYC).", "PBEsol DFPT electron–phonon coupling with its ground state and Boltzmann resistivity, out of memory (18 atoms, 243 k-points, 9-point q-mesh, spin-polarised): 5.2 h on 60 vCPUs (Intel Xeon).", "Together these used 314 vCPU-hours."]}}